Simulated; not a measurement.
{"formula": "Cu", "space_group": "P6/mmm", "property": "optical response and colour of a metal", "method": {"name": "r²SCAN", "program": "dft", "known_error": "In our tests on 21 metals, its reflectance near 633 nm missed the measured one by 4 percentage points in the median, but by 19 to 28 in copper, TiN and AuAl₂, and in an earlier test by 38 in VN."}, "notes": ["The spectrum is that of independent particles, without local fields or spin–orbit coupling. The free electrons' damping isn't calculated, but taken as 0.1 eV. The transitions between bands are smeared by 0.1 eV, and their lifetimes, which would smooth peaks and dips, are left out.", "A reflectance is a flat surface's at normal incidence, and the colour is that of its mirror reflection in daylight. They and ε are means over polarisations. The film is free-standing and has that mean ε, and the sunlight is AM1.5G. The sphere is far smaller than the wavelength, and a value for a range is a mean over photon energy.", "r²SCAN puts the filled d bands of Cu too high, so any transitions from them begin too low, in a true metal by some tenths of an eV.", "The lowest plasmon is taken as the first energy at which ε₁ rises through zero with an ε₂ under 2, or under 5 if that zero is sharp. The strongest peak of energy loss can lie far higher."], "structure": {"cell": {"a": 4.066, "c": 2.439}, "sites": [["Cu", "1a", 0, 0, 0], ["Cu", "2d", "1/3", "2/3", 0.5]], "relaxed_in": "r²SCAN", "starting_structure": "a calculated one from the Open Quantum Materials Database"}, "values": {"unscreened_plasma_energy_of_free_electrons_eV": 8.36, "polarisation_of_plasmon_and_onset": "none, as they are those of the mean ε", "lowest_plasmon_eV": 4.5, "interband_onset_eV": null, "width_of_clear_window_above_plasmon_eV": 0.0, "reflectance_percent": {"450 nm": 65, "550 nm": 70, "633 nm": 69, "650 nm": 69}, "permittivity_at_633_nm": {"ε1": -11, "ε2": 13}, "interband_ε2": {"0.5 eV": 20, "0.75 eV": 44, "1 eV": 18, "1.25 eV": 7.6, "1.5 eV": 5.3, "2 eV": 13, "3 eV": 6.6, "5 eV": 6.4}, "plasmonic_quality_−ε1/ε2_at_633_nm": 0.88, "colour_CIELAB": {"L*": 87, "a*": -2, "b*": 4, "C*": 4}, "sunlight_absorbed_by_an_opaque_piece_percent": 21, "daylight_through_a_10_nm_film_percent": 31, "width_of_hyperbolic_range_eV": 0.0, "absorption_of_a_small_sphere_in_water_um2_per_um3": {"400 to 700 nm": 22, "700 to 1350 nm": 2.5}, "mean_interband_ε2_from_800_to_2500_nm": 19}, "measured": ["Measured on Cu (Fm-3m): plasma energy 9.3 eV (bulk, Drude parameter).", "Measured on Cu (phase not stated): plasma energy 8.8 eV (Drude, interband term separate).", "Measured on Cu (Fm-3m): plasma energy 8.4 eV (300 K, infrared Drude fit)."], "ground_state": {"method": "r²SCAN", "program": "dft", "energy_above_hull_meV_per_atom": 83, "magnetic_order": "none"}, "notes_on_the_results": {"notes": ["The free electrons' plasma energy is 8.36 eV (8.4 across c and 8.3 along c). With the transitions between bands, the lowest plasmon lies at 4.50 eV, where the mean ε₁ rises through zero and ε₂, with the free electrons' part, is 3.3. With such a loss a zero counts only if its width is under a fifth of its energy, and this one's width is 0.81 eV. By axis, the lowest plasmons are: 4.45 eV across c and none under 8 eV (a zero at 4.60 eV is too damped) along c.", "Up to 8 eV, the mean ε₂ of the transitions between bands has local peaks of 44 at 0.8 eV, 13 at 2.0 eV and 6.6 at 5.1 eV. It is already over 1 at 0.3 eV, the lowest energy that is looked at, so no onset is given. It is over 1 at the plasmon, so no clear window, in which it would stay under 1, opens there.", "At 633 nm, depending on the polarisation, it reflects 67% across c and 72% along c, a contrast of 5 points.", "Between 0.5 and 5 eV, a small sphere of it in water absorbs with its most prominent peak at 4.12 eV, where its cross-section for each volume is 102 μm² per μm³ and ε is −2.6 + 4.0i for the polarisation that absorbs most. The sphere's plasmon needs ε₁ near −3.5 and a small ε₂.", "From 7.68 eV to 8 eV, the highest that is looked at, ε₁ is negative for one polarisation and positive for another, and that is the widest of several such stretches. But to count as hyperbolic it has to be larger in size than ε₂ in both, and no such range is 0.05 eV wide. Within that stretch it comes nearest at 7.88 eV, where ε is −0.01 + 3.1i across c and 0.17 + 2.8i along c.", "The remaining notes are on the crystal's structure and ground state.", "The crystal lies 83 meV per atom above another structure of this formula, a measured one (COD 9013014) in space group Fm-3m."]}, "run_times": {"this_property": ["r²SCAN single point with independent-particle optics (3 atoms, 2,178 k-points, 43 bands, k·p interpolation between the k-points): 53 s on 4 vCPUs (Intel Xeon)."]}}